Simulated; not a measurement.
{"formula": "Ti2TaNb8", "space_group": "C2/m", "property": "relaxed structure and formation energy", "method": {"name": "r²SCAN", "program": "dft", "known_error": "On alloys and other crystals with few anions or none in our tests, it missed measured formation enthalpies by 0.05 eV per atom and volumes by 1.5% on average. Its competing phases and elements may have used any of our builds. Put on one zero, their energies agreed within 0.13 meV per atom in nine of ten, but about one magnetic run in fifty ended in another state."}, "notes": ["A learned potential took the relaxation's first steps, and DFT finished it. No distortion of lower symmetry was looked for, except any that an order of spins or orbitals brings, so the crystal may be unstable against one.", "The values with spin–orbit coupling rest on a further run, with no atom moved. All the others leave it out.", "The hull is built from a list of measured and predicted phases of these elements, in the same method. Most of those were relaxed by a learned potential and then loosely by DFT, which in a few left the potential's cell as it was.", "In our tests the cohesive energies of 22 transition metals missed by 0.4 eV per atom on average, and a compound carries its elements' errors in proportion.", "The states at the Fermi level are averaged over about 0.1 eV.", "A label such as Nb1 counts that element's sites, in the structure's order.", "The formation energy is relative to ω-Ti (lower in r²SCAN than its usual form), bcc Ta and bcc Nb.", "Our list of phases has no other structure of this formula, so none was compared."], "structure": {"cell": {"a": 13.585, "b": 4.735, "c": 7.066, "beta": 120.25}, "sites": [["Ti", "4i", 0.2691, 0, 0.3517], ["Ta", "2a", 0, 0, 0], ["Nb", "4i", 0.0944, 0, 0.463], ["Nb", "4i", 0.1802, 0, 0.8981], ["Nb", "4i", 0.3663, 0, 0.8238], ["Nb", "4i", 0.4603, 0, 0.2802]], "relaxed_in": "r²SCAN", "before_relaxation": {"source": "a calculated one from the Alexandria database", "space_group": "C2/m", "cell": {"a": 13.494, "b": 4.705, "c": 7.153, "beta": 119.3}, "sites": [["Ti", "4i", 0.2703, 0, 0.3609], ["Ta", "2a", 0, 0, 0], ["Nb", "4i", 0.0911, 0, 0.4572], ["Nb", "4i", 0.1817, 0, 0.9022], ["Nb", "4i", 0.3661, 0, 0.8207], ["Nb", "4i", 0.4578, 0, 0.2763]]}}, "values": {"formation_energy_eV_per_atom": 0.028, "energy_above_hull_meV_per_atom": 29, "cohesive_energy_eV_per_atom": 6.23, "band_gap_eV": 0.0, "states_at_fermi_level_per_eV_per_atom": 1.43, "unenhanced_sommerfeld_coefficient_mJ_per_K2_per_mol_of_atoms": 3.37, "density_g_per_cm3": 8.63, "volume_Å3_per_atom": 17.84, "magnetic_order": "none", "formation_energy_with_spin_orbit_eV_per_atom": 0.027, "band_gap_with_spin_orbit_eV": 0.0, "states_at_fermi_level_with_spin_orbit_per_eV_per_atom": 1.43, "dimensions_of_bonding": 3, "is_polar": false, "nearest_neighbours_Å": {"Nb–Nb": 2.68, "Ti–Nb": 2.8, "Ta–Nb": 2.85}, "neighbours": {"Ti": "11 Nb at 2.80 to 3.26 Å, 1 Ta at 3.22 Å and 2 Ti at 3.37 Å", "Ta": "12 Nb (8 at 2.85 to 2.88 and 4 at 3.30 Å) and 2 Ti at 3.22 Å", "Nb1": "10 Nb (4 at 2.68 to 2.87 and 6 at 3.26 to 3.33 Å), 1 Ta at 2.85 Å and 3 Ti (1 at 2.85 and 2 at 2.88 Å)", "Nb2": "10 Nb (6 at 2.68 to 2.92 and 4 at 3.29 to 3.38 Å), 3 Ti (1 at 2.80 and 2 at 3.23 Å) and 1 Ta at 2.88 Å", "Nb3": "9 Nb (3 at 2.80 to 2.83 and 6 at 3.21 to 3.33 Å), 2 Ta at 2.86 Å and 3 Ti (2 at 2.87 and 1 at 2.90 Å)", "Nb4": "10 Nb (7 at 2.73 to 2.90 and 3 at 3.29 to 3.38 Å), 2 Ti at 2.89 and 3.26 Å and 2 Ta at 3.30 Å"}, "lowest_mixture_of_other_formulas": [{"formula": "TaNb15", "space_group": "Cmmm", "share_of_atoms": 0.5, "formation_energy_eV_per_atom": -0.001, "structure_is_by_analogy": true}, {"formula": "Ta3Nb13", "space_group": "Amm2", "share_of_atoms": 0.318, "formation_energy_eV_per_atom": -0.003, "structure_is_from": "Alexandria"}, {"formula": "Ti", "share_of_atoms": 0.182}], "energy_above_that_mixture_meV_per_atom": 29}, "notes_on_the_results": {"notes": ["The relaxed crystal is itself among the listed phases, one from Alexandria.", "No lower state came from starting with parallel or opposed spins."]}, "run_times": {"relaxation_and_ground_state": ["The learned potential PET-MAD, first guess at the structure, which DFT may not use (11 atoms): 19 s on 4 vCPUs (AMD EPYC).", "r²SCAN single point, 6 runs (11 atoms): from 13 s (200 k-points, light settings) to 20 s (240 k-points, light settings) on 4 vCPUs (AMD EPYC), summing to 1.7 min.", "r²SCAN single point, 18 runs: from 9 s (11 atoms, 200 k-points, spin-polarised, light settings) to 43 s (22 atoms, 120 k-points, spin-polarised, light settings) on 16 vCPUs (AMD EPYC), summing to 5.9 min.", "r²SCAN relaxation, 2 runs (11 atoms): 22 s (192 k-points, 9 steps) and 28 s (525 k-points, 5 steps) on 16 vCPUs (AMD EPYC).", "r²SCAN single point with band energies (11 atoms, 240 k-points, bands at 296 k-points): 19 s on 16 vCPUs (AMD EPYC).", "r²SCAN single point with density of states (11 atoms, 108 k-points, 864-point k-mesh for the density of states): 11 s on 16 vCPUs (AMD EPYC).", "r²SCAN+SOC single point with density of states (11 atoms, 108 k-points, 864-point k-mesh for the density of states): 42 s on 16 vCPUs (AMD EPYC).", "Together these used 2.2 vCPU-hours."]}}